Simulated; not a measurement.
{"formula": "Y2Br3", "space_group": "C2/m", "property": "band gap", "method": {"name": "HSE06, without phonons or spin–orbit coupling, but for the values that name the coupling", "program": "dft", "known_error": "In our tests on 150 semiconductors to which it gave 1 to 4 eV, HSE06 missed the measured gap by 0.3 eV on average, and was up to about 1 eV too narrow in ionic ones."}, "notes": ["HSE06's band edges were sought on its k-mesh, at points where the ground state's bands lie at or near their edges, and where its own levels pointed to a narrower gap. So a place that symmetry doesn't fix is usually taken from those bands, and is only rough.", "Coordinates of k are in the reciprocal axes of the conventional cell."], "values": {"band_gap_eV": 1.17, "gap_type": "indirect", "valence_top_at": "Γ", "conduction_bottom_at": "near k = (1, 0.42, 0)", "least_direct_gap_eV": 1.26, "least_direct_gap_at": "Γ", "band_gap_with_spin_orbit_eV": 1.17}, "structure": {"cell": {"a": 16.248, "b": 3.907, "c": 10.637, "beta": 119.17}, "sites": [["Y", "4i", 0.0822, 0, 0.4519], ["Y", "4i", 0.3657, 0, 0.2126], ["Br", "4i", 0.1589, 0, 0.0111], ["Br", "4i", 0.2731, 0, 0.3814], ["Br", "4i", 0.4527, 0, 0.7692]], "relaxed_in": "r²SCAN+rVV10", "starting_structure": "a calculated one from the Materials Project"}, "ground_state": {"method": "r²SCAN+rVV10", "program": "dft", "energy_above_hull_meV_per_atom": 0, "band_gap_eV": 0.82, "magnetic_order": "none"}, "notes_on_the_results": {"notes": ["Spin–orbit coupling doesn't change the gap in r²SCAN on this structure, and so is taken not to change HSE06's."]}, "run_times": {"this_property": ["HSE06 single point with band energies (10 atoms, 81 k-points, bands at 11 k-points): 23 s on 16 vCPUs (AMD EPYC).", "r²SCAN single point, 2 runs (10 atoms): 4 s (36 k-points) and 8 s (144 k-points) on 4 vCPUs (AMD EPYC).", "r²SCAN single point with band energies (10 atoms, 81 k-points, bands at 133 k-points): 6 s on 16 vCPUs (AMD EPYC).", "r²SCAN single point with band energies, 2 runs (10 atoms, 81 k-points): 11 s (bands at 15 k-points) and 26 s (bands at 28 k-points) on 4 vCPUs (Intel Xeon).", "r²SCAN+SOC single point with band energies (10 atoms, 60 k-points, with a search for the band edges over many further k-points): 9 s on 16 vCPUs (AMD EPYC).", "Together these used 13 vCPU-minutes.", "Of these, the runs added for a study of the band edges with spin–orbit coupling (methods run: r²SCAN, r²SCAN+SOC) used 7.3 vCPU-minutes.", "A calculation may also rest on runs that weren't added for it."]}}